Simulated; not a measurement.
{"formula": "Rb2NaRhF6", "space_group": "Fm-3m", "property": "electronic permittivity and Born charges", "method": {"name": "HSE06 perturbation theory, with the ions held, on the structure from r²SCAN", "program": "dft", "known_error": "In our tests of HSE06 on 19 crystals without moments, the electronic permittivity was typically 2% from the measured one, and at worst 35% too low."}, "notes": ["The indices and the reflectance, at normal incidence, hold well below the gap and above the vibrations, and the polarisability is by Clausius and Mossotti's relation.", "Tensors have x along a and y in the plane of a and b, and a Born tensor is that of the atom at its site's listed position, with a row for each direction of the field.", "The structure's stability wasn't tested in HSE06.", "The remaining notes are on the crystal's structure and ground state.", "In our tests on compounds of Rh, Ir, Pd, Pt or Au with oxygen or a halogen, the gap in r²SCAN was typically 30 to 50% narrower than HSE06's, which may itself be too wide."], "structure": {"cell": {"a": 8.467}, "sites": [["Rb", "8c", 0.25, 0.25, 0.25], ["Na", "4a", 0, 0, 0], ["Rh", "4b", 0.5, 0.5, 0.5], ["F", "24e", 0.2653, 0, 0]], "relaxed_in": "r²SCAN", "starting_structure": "a measured one from the Crystallography Open Database"}, "values": {"electronic_permittivity": 2.25, "refractive_index": 1.5, "principal_refractive_indices": [1.501, 1.501, 1.501], "birefringence": 0.0, "reflectance_below_the_gap": 0.04, "electronic_polarisability_Å3_per_formula_unit": 10.7, "electronic_permittivity_tensor": [[2.25, 0, 0], [0, 2.25, 0], [0, 0, 2.25]], "born_charges_e": [{"site": "Rb", "mean": 1.25}, {"site": "Na", "mean": 1.27}, {"site": "Rh", "mean": 2.46}, {"site": "F", "mean": -1.04, "tensor": [[-1.66, 0, 0], [0, -0.73, 0], [0, 0, -0.73]]}]}, "ground_state": {"method": "r²SCAN", "program": "dft", "energy_above_hull_meV_per_atom": 0, "magnetic_order": "none"}, "run_times": {"this_property": ["HSE06 single point (10 atoms, 3×3×3 k-mesh): 5 s on 16 vCPUs (AMD EPYC).", "HSE06 DFPT permittivity and Born charges with their ground state (10 atoms, 3×3×3 k-mesh, further k-points of its own for the field's response): 23 s on 16 vCPUs (AMD EPYC).", "Together these used 7.5 vCPU-minutes."]}}